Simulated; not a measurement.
{"formula": "SrMg2Au", "space_group": "Cmcm", "property": "vacancy", "of": {"defect": "Mg vacancy", "charge": 0}, "method": {"name": "r²SCAN supercell, relaxed in a fixed cell", "program": "dft", "known_error": "In 25 pure metals the vacancy's energy was 0.3 eV from the measured one on average and up to 1.1 eV off; no alloy or metallic compound was checked, and of magnetic compounds only two oxides, whose O vacancies were 0.3 and 0.9 eV too high."}, "notes": ["It is in a supercell of 48 atoms that repeats every 11.3 Å.", "Its cell was run without spin, so no moment was looked for.", "In the compound the chemical potential of Mg is at most its element's, and wherever it is lower, the vacancy costs less by as much.", "The values leave out spin–orbit coupling."], "caution": "Some of these results are doubtful; see the notes after them.", "values": {"formation_energy_with_its_atom_put_in_its_element_eV": 1.19, "the_same_with_no_atom_moved_eV": 1.32, "element_as": "hcp Mg (space group P6_3/mmc)", "change_of_net_moment_muB": null}, "structure": {"cell": {"a": 4.43, "b": 11.314, "c": 8.362}, "sites": [["Sr", "4c", 0, 0.0523, 0.25], ["Mg", "8f", 0, 0.3355, 0.0589], ["Au", "4c", 0, 0.7701, 0.25]], "relaxed_in": "r²SCAN", "starting_structure": "a calculated one from the Materials Cloud three-dimensional crystals database, as copied in the data set Massive Atomic Diversity"}, "ground_state": {"method": "r²SCAN", "program": "dft", "energy_above_hull_meV_per_atom": 0, "magnetic_order": "none"}, "notes_on_the_results": {"notes": ["The energy with no atom moved is rough, since it adds the gain by relaxing as found on the relaxation's coarser k-points.", "Relaxing moves the nearest atoms: 3 Au by 0.12 Å outwards on average; 3 Mg by between 0.15 Å inwards and 0.01 Å outwards.", "The final run's finer k-points raised the vacancy's energy by 0.12 eV, which is included. A learned potential (PET-OMat) gave DFT its first guess, and found no other low minimum by pushing the atoms around this vacancy."]}, "run_times": {"this_property": ["The learned potential PET-OMat, relaxations of a supercell with a vacancy (47 atoms, 1 defect position): 36 s on 16 vCPUs (AMD EPYC).", "r²SCAN relaxation in a fixed cell, 2 runs (16 k-points, 4 steps): 41 s (48 atoms) and 45 s (47 atoms) on 16 vCPUs (AMD EPYC).", "r²SCAN single point, 3 runs: from 11 s (8 atoms, 750 k-points) to 1.7 min (47 atoms, 5×5×5 k-mesh) on 16 vCPUs (AMD EPYC), summing to 2.3 min.", "r²SCAN single point (8 atoms, 96 k-points): 7 s on 4 vCPUs (AMD EPYC).", "Together these used 69 vCPU-minutes.", "Its runs, timed or not, include those on the perfect crystal, but not any shared ones behind its element's energy."]}}